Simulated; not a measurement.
{"formula": "Ba2Ni(PO4)2", "space_group": "P2_1/c", "property": "electric field gradients and quadrupole couplings", "method": {"name": "r²SCAN+U (U = 2.4 eV on Ni)", "program": "our DFT code", "known_error": "In our tests on 74 crystals, none a known magnet or with a U, 83 quadrupole couplings lay typically 10% from the measured ones, but small ones can be far off, and in four salts with nearly degenerate d orbitals Fe's Mössbauer splittings were mostly 1.6 to 3 times too large."}, "notes": ["The gradients are for atoms at rest. Vzz is the tensor's principal value of largest size. A coupling is the size of eQVzz/h, for the isotope's tabulated quadrupole moment Q (Stone, IAEA, INDC(NDS)-0833, 2021). A site's number counts its element's sites in the structure's order.", "The gradient at Ni is less sure than the known error says. In our repeats of gradients over 0.3 × 10²¹ V/m² that passed our other checks, our DFT code's and VASP's sizes differed by over a quarter at 17 of 48 sites of Ni and 12 of 44 of Ir, against 4% of all others.", "The gradients are those of the magnetic state, whose order, uneven filling of the orbitals or slight distortion can give a site a gradient or an asymmetry that the structure's symmetry forbids. Where it makes a site's atoms differ, the largest is given. An NQR line leaves out the hyperfine field of that order, which would split it.", "The remaining notes are on the crystal's structure and ground state.", "In our tests on oxides of divalent Mn or Ni, the gap in r²SCAN with a U was mostly too narrow, by up to 1.8 eV.", "r²SCAN+U can choose the wrong magnetic order, or give one to a crystal that really has none."], "caution": "Some of these results are doubtful; see the notes after them.", "structure": {"cell": {"a": 5.325, "b": 8.826, "c": 16.908, "beta": 107.63}, "sites": [["Ba", "4e", 0.029, 0.1536, 0.2699], ["Ba", "4e", 0.1786, 0.7044, 0.981], ["Ni", "4e", 0.4081, 0.0105, 0.1335], ["P", "4e", 0.1902, 0.0851, 0.9214], ["P", "4e", 0.4185, 0.113, 0.6665], ["O", "4e", 0.0946, 0.6349, 0.6265], ["O", "4e", 0.2269, 0.0848, 0.0141], ["O", "4e", 0.2433, 0.0291, 0.5892], ["O", "4e", 0.2407, 0.5711, 0.3873], ["O", "4e", 0.2921, 0.6141, 0.8335], ["O", "4e", 0.3095, 0.2233, 0.1666], ["O", "4e", 0.3874, 0.1939, 0.8999], ["O", "4e", 0.3918, 0.0315, 0.7447]], "relaxed_in": "r²SCAN+U (U = 2.4 eV on Ni)", "starting_structure": "a measured one from the Crystallography Open Database"}, "values": {"sites": {"Ba1": {"Vzz_1e21_V_per_m2": -5.72, "asymmetry": 0.48, "isotope": "137Ba", "quadrupole_coupling_size_MHz": 32.6, "highest_NQR_line_MHz": 16.9}, "Ba2": {"Vzz_1e21_V_per_m2": 14.0, "asymmetry": 0.27, "isotope": "137Ba", "quadrupole_coupling_size_MHz": 79.7, "highest_NQR_line_MHz": 40.3}, "Ni": {"Vzz_1e21_V_per_m2": 2.61, "asymmetry": 0.42, "isotope": "61Ni", "quadrupole_coupling_size_MHz": 10.2, "highest_NQR_line_MHz": 5.26}, "P1": {"Vzz_1e21_V_per_m2": -1.18, "asymmetry": 0.77}, "P2": {"Vzz_1e21_V_per_m2": -0.78, "asymmetry": 0.88}, "O1": {"Vzz_1e21_V_per_m2": 7.65, "asymmetry": 0.47, "Vzz_axis": "towards a neighbouring P", "isotope": "17O", "quadrupole_coupling_size_MHz": 4.74, "highest_NQR_line_MHz": 1.37}, "O2": {"Vzz_1e21_V_per_m2": 9.29, "asymmetry": 0.44, "Vzz_axis": "towards a neighbouring P", "isotope": "17O", "quadrupole_coupling_size_MHz": 5.75, "highest_NQR_line_MHz": 1.67}, "O3": {"Vzz_1e21_V_per_m2": 8.08, "asymmetry": 0.22, "Vzz_axis": "towards a neighbouring P", "isotope": "17O", "quadrupole_coupling_size_MHz": 5.0, "highest_NQR_line_MHz": 1.49}, "O4": {"Vzz_1e21_V_per_m2": 7.53, "asymmetry": 0.54, "Vzz_axis": "towards a neighbouring P", "isotope": "17O", "quadrupole_coupling_size_MHz": 4.66, "highest_NQR_line_MHz": 1.33}, "O5": {"Vzz_1e21_V_per_m2": 8.24, "asymmetry": 0.04, "Vzz_axis": "along a (towards a neighbouring P)", "isotope": "17O", "quadrupole_coupling_size_MHz": 5.1, "highest_NQR_line_MHz": 1.53}, "O6": {"Vzz_1e21_V_per_m2": 9.53, "asymmetry": 0.3, "Vzz_axis": "towards a neighbouring P", "isotope": "17O", "quadrupole_coupling_size_MHz": 5.9, "highest_NQR_line_MHz": 1.74}, "O7": {"Vzz_1e21_V_per_m2": 6.96, "asymmetry": 0.64, "Vzz_axis": "towards a neighbouring P", "isotope": "17O", "quadrupole_coupling_size_MHz": 4.31, "highest_NQR_line_MHz": 1.21}, "O8": {"Vzz_1e21_V_per_m2": 9.34, "asymmetry": 0.25, "Vzz_axis": "towards a neighbouring P", "isotope": "17O", "quadrupole_coupling_size_MHz": 5.78, "highest_NQR_line_MHz": 1.71}}}, "ground_state": {"method": "r²SCAN+U", "program": "our DFT code", "energy_above_hull_meV_per_atom": 19, "magnetic_order": "antiferromagnetic"}, "notes_on_the_results": {"notes": ["By Löwdin's projections, O2's p orbital along the axis of Vzz holds 1.57 electrons, and the two across it 1.78 each on average; O6's p orbital along the axis of Vzz holds 1.56 electrons, and the two across it 1.78 each on average; O8's p orbital along the axis of Vzz holds 1.57 electrons, and the two across it 1.79 each on average. These counts move charge from anions to cations, so they compare only between sites with like neighbours, and to about 0.03 electron. In our tests such counts followed large changes of a gradient, but not always those of about 10%.", "Where the asymmetry is near 1, Vzz's sign and axis say little."]}, "run_times": {"this_property": ["Our DFT code, r²SCAN+U single point with electric field gradients (104 atoms, 32 k-points, spin-polarised): 4.3 min on 16 vCPUs (AMD EPYC).", "Our DFT code, r²SCAN+U single point (104 atoms, 32 k-points, spin-polarised): 3.2 min on 32 vCPUs (AMD EPYC).", "Together these used 2.9 vCPU-hours."]}}